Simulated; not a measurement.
{"material": "amorphous Al₀.₅Hf₀.₅O₁.₀₇N₀.₄₆ on Si", "family": "amorphous insulators on silicon, germanium and other cubic channels", "design": {"channel": "Si", "host": "Hf", "guest": "Al", "share": 0.5, "nitrogen": 0.3}, "what": "one periodic stack of amorphous Al₀.₅Hf₀.₅O₁.₀₇N₀.₄₆ and Si(001), with two interfaces", "formula": "Al25Hf25N27O63Si88", "method": "A stack is periodic, with two abrupt interfaces on Si(001), and has no native oxide, interlayer, hydrogen or fixed charge. The insulator has just enough extra anions to take the electrons of the faces' cut bonds. The insulator was melted and quenched between the faces by the learned potential PET-MAD, with every mass set to 25 u, under restraints that keep the channel whole, its back bonds free of anions, the anions apart and the film unpolarised. Then r²SCAN relaxed it for up to about eight steps at one k-point, with the channel's inner planes held, and lined up the two sides by the potentials at their atoms. The insulator's edges are medians over 6 cells of the glass alone, which PET-MAD quenched and r²SCAN relaxed. They are from PBE0 with 1/ε∞ of exact exchange, in one snapshot of PET-MAD's zero-point and 300 K vibrations. The channel's edges are HSE06's at r²SCAN's lattice, with the valence edge raised as spin–orbit coupling raises r²SCAN's. The code is our DFT code, but for the channel's lattice and spin–orbit shift and the glass's ε∞, which are VASP's.", "check_against_measurements": {"summary": "This method failed its check, against internal photoemission from one group on 12 channels and photoemission from seven groups on silicon. Between channels, a change in the insulator's conduction edge over the channel's valence edge was 0.68 eV off (root mean square), where 0.5 was allowed and predicting no change gives 0.70. A change of insulator was 0.69 eV off for electrons, against 0.64, and 0.87 for holes, against 0.92. Without silica, both were about twice as far off as predicting no change. Against internal photoemission, the conduction edges of insulators other than silica lay 0.5 eV too low on silicon, on average, and 0.5 eV too high on germanium. Barriers for holes were 0.7 eV too high on average, and Al₂O₃'s and HfO₂'s on silicon 0.9 to 2.3 eV too high. Nine of the alloy channels weren't compared, SiGe among them. The channel's gap, which the barrier for electrons subtracts, is unchecked, as are the density, the permittivity and the bonds.", "properties": {}}, "caveats": ["The potential feels no long-range field, and it sets where the ions near the interface end up, and so the interface's dipole. Melting eight pairs again in r²SCAN moved their mean barriers by up to 0.7 eV, and the standard errors leave that out.", "A stack has a gap if r²SCAN gives it over 0.3 eV at its one k-point. The others are averaged in, and the mean is unsound if they are the majority.", "By our own rule, a cell is partly crystallised if its cations' strongest Bragg peak is over half a perfect crystal's. Glassy ones have 0.15 to 0.4 of it, and some lie between.", "The hybrid's gaps of these glasses can miss those of real films by about 2 eV either way. Silica's is 9.9 eV against a measured 8.9 (Afanas'ev and Stesmans, 2000)."], "against_photoemission": "This very pair wasn't compared. In the check's Al₂Hf₂O₇ on Si, the insulator's conduction edge over the channel's valence edge is 0.76 eV below one group's measured value, and the barrier for holes is 1.77 eV above one group's measured value. Nitrogen moves the valence edge, and this design may miss by another amount.", "this_stack": {"electron_barrier_ev": 1.254, "hole_barrier_ev": 2.405, "r2scan_gap_at_one_k_point_ev": 0.74}, "mean_of_all_stacks": {"electron_barrier_ev": 1.08, "hole_barrier_ev": 2.577, "percent_with_a_gap": 100.0}, "partly_crystallised": false, "strongest_bragg_peak_of_the_cations": 0.235, "mean_atom_of_the_channel_faces": {"bonds_to_insulator_anions": 2.0, "bonds_to_insulator_cations": 0.125, "bonds_along_the_face": 0.0, "share_with_under_four_bonds": 0.0}, "largest_force_left_ev_angstrom": 0.066, "quench_ps": 14.1, "structure_from_learned_potential": {"lattice_angstrom": [[10.88, 0.0, 0.0], [0.0, 10.88, 0.0], [0.0, 0.0, 29.661]], "sites_fractional": [["Si", 0.9833, 0.9772, 0.4549], ["Si", 0.2728, 0.2698, 0.4666], ["Si", 0.9358, 0.4683, 0.4679], ["Si", 0.2252, 0.7488, 0.4625], ["Si", 0.5321, 0.0652, 0.4635], ["Si", 0.7225, 0.2748, 0.4559], ["Si", 0.4708, 0.4799, 0.4541], ["Si", 0.7782, 0.7682, 0.4552], ["Si", 0.1062, 0.3671, 0.4244], ["Si", 0.3743, 0.1362, 0.413], ["Si", 0.1222, 0.8729, 0.4092], ["Si", 0.3526, 0.6236, 0.4149], ["Si", 0.6098, 0.3823, 0.4042], ["Si", 0.864, 0.1333, 0.4184], ["Si", 0.614, 0.8775, 0.4212], ["Si", 0.8786, 0.6208, 0.4119], ["Si", 0.9964, 0.2468, 0.3704], ["Si", 0.2518, 0.0025, 0.3677], ["Si", 0.9996, 0.7466, 0.3652], ["Si", 0.2347, 0.4914, 0.3705], ["Si", 0.4951, 0.2466, 0.3631], ["Si", 0.7454, 0.0012, 0.3705], ["Si", 0.4915, 0.7483, 0.3707], ["Si", 0.7496, 0.5036, 0.3653], ["Si", 0.125, 0.125, 0.3209], ["Si", 0.375, 0.375, 0.3209], ["Si", 0.125, 0.625, 0.3209], ["Si", 0.375, 0.875, 0.3209], ["Si", 0.625, 0.125, 0.3209], ["Si", 0.875, 0.375, 0.3209], ["Si", 0.625, 0.625, 0.3209], ["Si", 0.875, 0.875, 0.3209], ["Si", 0.0, 0.0, 0.2751], ["Si", 0.25, 0.25, 0.2751], ["Si", 0.0, 0.5, 0.2751], ["Si", 0.25, 0.75, 0.2751], ["Si", 0.5, 0.0, 0.2751], ["Si", 0.75, 0.25, 0.2751], ["Si", 0.5, 0.5, 0.2751], ["Si", 0.75, 0.75, 0.2751], ["Si", 0.125, 0.375, 0.2292], ["Si", 0.375, 0.125, 0.2292], ["Si", 0.125, 0.875, 0.2292], ["Si", 0.375, 0.625, 0.2292], ["Si", 0.625, 0.375, 0.2292], ["Si", 0.875, 0.125, 0.2292], ["Si", 0.625, 0.875, 0.2292], ["Si", 0.875, 0.625, 0.2292], ["Si", 0.0, 0.25, 0.1834], ["Si", 0.25, 0.0, 0.1834], ["Si", 0.0, 0.75, 0.1834], ["Si", 0.25, 0.5, 0.1834], ["Si", 0.5, 0.25, 0.1834], ["Si", 0.75, 0.0, 0.1834], ["Si", 0.5, 0.75, 0.1834], ["Si", 0.75, 0.5, 0.1834], ["Si", 0.125, 0.125, 0.1375], ["Si", 0.375, 0.375, 0.1375], ["Si", 0.125, 0.625, 0.1375], ["Si", 0.375, 0.875, 0.1375], ["Si", 0.625, 0.125, 0.1375], ["Si", 0.875, 0.375, 0.1375], ["Si", 0.625, 0.625, 0.1375], ["Si", 0.875, 0.875, 0.1375], ["Si", 0.0044, 0.9939, 0.0924], ["Si", 0.2515, 0.2506, 0.0886], ["Si", 0.005, 0.4942, 0.0914], ["Si", 0.2613, 0.7419, 0.0903], ["Si", 0.4981, 0.9998, 0.0897], ["Si", 0.7572, 0.2438, 0.0934], ["Si", 0.501, 0.4942, 0.0915], ["Si", 0.7521, 0.753, 0.0938], ["Si", 0.1179, 0.3662, 0.0404], ["Si", 0.3832, 0.1322, 0.0408], ["Si", 0.1437, 0.8803, 0.0478], ["Si", 0.3826, 0.6115, 0.0408], ["Si", 0.6356, 0.37, 0.0497], ["Si", 0.8743, 0.1127, 0.0472], ["Si", 0.6255, 0.8674, 0.0463], ["Si", 0.8823, 0.6306, 0.051], ["Si", 0.0067, 0.2094, 0.9973], ["Si", 0.241, 0.0211, 0.9967], ["Si", 0.0301, 0.7365, 0.0092], ["Si", 0.2324, 0.504, 0.9946], ["Si", 0.541, 0.2377, 0.9977], ["Si", 0.7268, 0.0139, 0.0014], ["Si", 0.5428, 0.7126, 0.9994], ["Si", 0.7502, 0.5112, 0.0085], ["O", 0.9296, 0.5802, 0.9062], ["Al", 0.4878, 0.8445, 0.5018], ["O", 0.1239, 0.6999, 0.498], ["Al", 0.7832, 0.9133, 0.6551], ["N", 0.257, 0.7259, 0.6517], ["Al", 0.0419, 0.7356, 0.7529], ["O", 0.3692, 0.9325, 0.5947], ["Hf", 0.5632, 0.6123, 0.7], ["N", 0.7848, 0.0956, 0.8629], ["O", 0.1646, 0.5413, 0.8575], ["O", 0.8609, 0.37, 0.7505], ["Al", 0.7202, 0.0801, 0.7369], ["Hf", 0.4005, 0.7284, 0.6094], ["N", 0.2792, 0.1693, 0.5115], ["Al", 0.3925, 0.4706, 0.5449], ["Hf", 0.5264, 0.0098, 0.8086], ["Al", 0.4083, 0.2769, 0.8267], ["O", 0.0149, 0.6856, 0.6961], ["O", 0.1247, 0.1177, 0.988], ["Hf", 0.8788, 0.6872, 0.8508], ["O", 0.549, 0.2639, 0.8576], ["N", 0.0584, 0.5831, 0.5979], ["Hf", 0.6379, 0.4504, 0.6142], ["O", 0.6969, 0.9426, 0.7067], ["Al", 0.8805, 0.425, 0.9168], ["Hf", 0.8778, 0.9614, 0.8152], ["O", 0.9965, 0.7818, 0.9568], ["Hf", 0.7349, 0.1243, 0.6007], ["Al", 0.2883, 0.13, 0.695], ["N", 0.1795, 0.8301, 0.7675], ["O", 0.1652, 0.1794, 0.8909], ["N", 0.904, 0.788, 0.7849], ["Al", 0.5244, 0.9782, 0.5772], ["N", 0.6144, 0.4224, 0.6885], ["N", 0.3244, 0.8406, 0.491], ["Hf", 0.2771, 0.4361, 0.7325], ["O", 0.2519, 0.9216, 0.8538], ["N", 0.7939, 0.3994, 0.4826], ["O", 0.4233, 0.3615, 0.7748], ["O", 0.2889, 0.7009, 0.8991], ["Al", 0.7058, 0.9675, 0.8936], ["N", 0.8996, 0.0318, 0.6304], ["Hf", 0.2295, 0.005, 0.7886], ["N", 0.3395, 0.301, 0.6915], ["O", 0.6616, 0.4218, 0.7954], ["O", 0.0644, 0.7507, 0.8654], ["N", 0.4744, 0.0148, 0.5164], ["Hf", 0.008, 0.2163, 0.7639], ["Al", 0.7048, 0.5299, 0.5108], ["Al", 0.0168, 0.1552, 0.6445], ["O", 0.9273, 0.5253, 0.8138], ["O", 0.8657, 0.0824, 0.7608], ["Hf", 0.2137, 0.3311, 0.6315], ["O", 0.1354, 0.6086, 0.7756], ["Al", 0.1838, 0.018, 0.8988], ["O", 0.917, 0.2637, 0.8235], ["Hf", 0.4006, 0.8577, 0.911], ["O", 0.3905, 0.5797, 0.7197], ["Al", 0.234, 0.9757, 0.6308], ["O", 0.5436, 0.1474, 0.5865], ["O", 0.8102, 0.0667, 0.5456], ["O", 0.6979, 0.1856, 0.6912], ["Hf", 0.5248, 0.2697, 0.7194], ["O", 0.7366, 0.6909, 0.4998], ["O", 0.1791, 0.1387, 0.7444], ["O", 0.5185, 0.316, 0.9521], ["O", 0.5332, 0.3901, 0.5636], ["Hf", 0.2189, 0.7281, 0.8274], ["O", 0.9693, 0.2276, 0.6952], ["O", 0.556, 0.8088, 0.5563], ["O", 0.7809, 0.9612, 0.9516], ["O", 0.5469, 0.5437, 0.4961], ["O", 0.6472, 0.6057, 0.9876], ["Al", 0.1865, 0.3413, 0.8993], ["O", 0.7456, 0.3683, 0.8884], ["N", 0.3769, 0.3837, 0.4873], ["O", 0.5671, 0.6951, 0.7616], ["Al", 0.5495, 0.959, 0.6768], ["O", 0.9336, 0.2195, 0.949], ["Hf", 0.9684, 0.1766, 0.883], ["O", 0.0488, 0.0603, 0.8149], ["Hf", 0.3171, 0.8016, 0.7133], ["N", 0.2375, 0.4736, 0.9371], ["Al", 0.3396, 0.5302, 0.8811], ["O", 0.3557, 0.6173, 0.5616], ["Al", 0.5822, 0.3698, 0.9025], ["Hf", 0.928, 0.4545, 0.592], ["Al", 0.917, 0.8916, 0.925], ["Al", 0.7981, 0.5041, 0.779], ["O", 0.0273, 0.2987, 0.6098], ["Al", 0.0802, 0.4867, 0.8098], ["Hf", 0.7415, 0.7363, 0.579], ["O", 0.5468, 0.9544, 0.8758], ["O", 0.0627, 1.0, 0.5026], ["Hf", 0.8096, 0.3399, 0.6878], ["N", 0.606, 0.1959, 0.4843], ["N", 0.2768, 0.9603, 0.6896], ["O", 0.0224, 0.3633, 0.8924], ["O", 0.0225, 0.9998, 0.9057], ["N", 0.7475, 0.5475, 0.571], ["N", 0.5052, 0.7846, 0.9529], ["N", 0.613, 0.1587, 0.7761], ["Al", 0.1244, 0.6236, 0.6522], ["O", 0.4071, 0.9166, 0.7727], ["O", 0.4702, 0.0975, 0.6947], ["Hf", 0.7232, 0.2517, 0.8268], ["O", 0.9684, 0.5225, 0.5187], ["O", 0.508, 0.5055, 0.8819], ["O", 0.3735, 0.6216, 0.8256], ["O", 0.8309, 0.4402, 0.9717], ["N", 0.8594, 0.4917, 0.6542], ["N", 0.1885, 0.1426, 0.6414], ["O", 0.6899, 0.9149, 0.7935], ["Hf", 0.2574, 0.9887, 0.5271], ["Hf", 0.462, 0.2244, 0.533], ["N", 0.7773, 0.7484, 0.647], ["N", 0.2831, 0.9707, 0.9448], ["Hf", 0.957, 0.9614, 0.5625], ["O", 0.7707, 0.6192, 0.7329], ["O", 0.6307, 0.12, 0.9835], ["O", 0.49, 0.8037, 0.6799], ["O", 0.8744, 0.8783, 0.4693], ["O", 0.7629, 0.3046, 0.6122], ["O", 0.3113, 0.3593, 0.5783], ["O", 0.1417, 0.9495, 0.5818], ["O", 0.3684, 0.1232, 0.8159], ["O", 0.1277, 0.6263, 0.9888], ["O", 0.5337, 0.606, 0.6302], ["Hf", 0.5527, 0.565, 0.8154], ["Al", 0.0303, 0.6639, 0.544], ["Hf", 0.1074, 0.6321, 0.9176], ["N", 0.8225, 0.8522, 0.8763], ["Al", 0.8612, 0.6405, 0.6808], ["O", 0.1324, 0.3648, 0.7761], ["O", 0.1711, 0.4762, 0.6762], ["N", 0.6411, 0.9627, 0.6224], ["Al", 0.7234, 0.7554, 0.7755], ["N", 0.9132, 0.7874, 0.5591], ["N", 0.7142, 0.644, 0.8247], ["O", 0.313, 0.3651, 0.8619]]}, "structure_after_r2scan": {"lattice_angstrom": [[10.88, 0.0, 0.0], [0.0, 10.88, 0.0], [0.0, 0.0, 29.661]], "sites_fractional": [["Si", 0.9874, 0.9783, 0.4533], ["Si", 0.2772, 0.2715, 0.4656], ["Si", 0.9386, 0.4707, 0.4675], ["Si", 0.2291, 0.7489, 0.4618], ["Si", 0.5332, 0.0659, 0.4622], ["Si", 0.7274, 0.2754, 0.4551], ["Si", 0.476, 0.4814, 0.4524], ["Si", 0.7809, 0.7714, 0.4544], ["Si", 0.1077, 0.3685, 0.4246], ["Si", 0.3768, 0.1381, 0.4122], ["Si", 0.126, 0.8727, 0.4084], ["Si", 0.3559, 0.624, 0.4145], ["Si", 0.615, 0.3827, 0.4035], ["Si", 0.8695, 0.1357, 0.4182], ["Si", 0.6176, 0.8813, 0.4197], ["Si", 0.8804, 0.6227, 0.4117], ["Si", 0.999, 0.2489, 0.3696], ["Si", 0.254, 0.0037, 0.367], ["Si", 0.0012, 0.7476, 0.3647], ["Si", 0.237, 0.4919, 0.37], ["Si", 0.4973, 0.2489, 0.3625], ["Si", 0.7503, 0.0047, 0.3699], ["Si", 0.4936, 0.7497, 0.3702], ["Si", 0.7519, 0.5056, 0.3646], ["Si", 0.125, 0.125, 0.3209], ["Si", 0.375, 0.375, 0.3209], ["Si", 0.125, 0.625, 0.3209], ["Si", 0.375, 0.875, 0.3209], ["Si", 0.625, 0.125, 0.3209], ["Si", 0.875, 0.375, 0.3209], ["Si", 0.625, 0.625, 0.3209], ["Si", 0.875, 0.875, 0.3209], ["Si", 0.0, 0.0, 0.2751], ["Si", 0.25, 0.25, 0.2751], ["Si", 0.0, 0.5, 0.2751], ["Si", 0.25, 0.75, 0.2751], ["Si", 0.5, 0.0, 0.2751], ["Si", 0.75, 0.25, 0.2751], ["Si", 0.5, 0.5, 0.2751], ["Si", 0.75, 0.75, 0.2751], ["Si", 0.125, 0.375, 0.2292], ["Si", 0.375, 0.125, 0.2292], ["Si", 0.125, 0.875, 0.2292], ["Si", 0.375, 0.625, 0.2292], ["Si", 0.625, 0.375, 0.2292], ["Si", 0.875, 0.125, 0.2292], ["Si", 0.625, 0.875, 0.2292], ["Si", 0.875, 0.625, 0.2292], ["Si", 0.0, 0.25, 0.1834], ["Si", 0.25, 0.0, 0.1834], ["Si", 0.0, 0.75, 0.1834], ["Si", 0.25, 0.5, 0.1834], ["Si", 0.5, 0.25, 0.1834], ["Si", 0.75, 0.0, 0.1834], ["Si", 0.5, 0.75, 0.1834], ["Si", 0.75, 0.5, 0.1834], ["Si", 0.125, 0.125, 0.1375], ["Si", 0.375, 0.375, 0.1375], ["Si", 0.125, 0.625, 0.1375], ["Si", 0.375, 0.875, 0.1375], ["Si", 0.625, 0.125, 0.1375], ["Si", 0.875, 0.375, 0.1375], ["Si", 0.625, 0.625, 0.1375], ["Si", 0.875, 0.875, 0.1375], ["Si", 0.0061, 0.9919, 0.0927], ["Si", 0.2519, 0.2504, 0.0881], ["Si", 0.0039, 0.4964, 0.0906], ["Si", 0.2589, 0.7433, 0.0905], ["Si", 0.4986, 0.0019, 0.0895], ["Si", 0.7548, 0.2456, 0.0934], ["Si", 0.4996, 0.495, 0.0916], ["Si", 0.7532, 0.7529, 0.0934], ["Si", 0.1184, 0.3682, 0.0397], ["Si", 0.3848, 0.1342, 0.0392], ["Si", 0.1447, 0.881, 0.046], ["Si", 0.3798, 0.6144, 0.0416], ["Si", 0.6336, 0.3726, 0.049], ["Si", 0.8744, 0.1117, 0.0492], ["Si", 0.6268, 0.8701, 0.0467], ["Si", 0.8816, 0.6321, 0.0485], ["Si", 0.0055, 0.2084, 0.9998], ["Si", 0.2409, 0.025, 0.995], ["Si", 0.0316, 0.7381, 0.0065], ["Si", 0.2341, 0.5069, 0.9939], ["Si", 0.545, 0.2397, 0.9958], ["Si", 0.7308, 0.0145, 0.0012], ["Si", 0.5353, 0.7203, 0.0012], ["Si", 0.7412, 0.5176, 0.0073], ["O", 0.9274, 0.592, 0.9049], ["Al", 0.4916, 0.8468, 0.5007], ["O", 0.129, 0.7012, 0.4979], ["Al", 0.7937, 0.9133, 0.653], ["N", 0.2671, 0.7248, 0.6503], ["Al", 0.0499, 0.7407, 0.752], ["O", 0.3758, 0.9356, 0.5931], ["Hf", 0.5696, 0.6138, 0.6987], ["N", 0.7894, 0.104, 0.8597], ["O", 0.1539, 0.5107, 0.8591], ["O", 0.8437, 0.3618, 0.754], ["Al", 0.7245, 0.0836, 0.7336], ["Hf", 0.4079, 0.7307, 0.6072], ["N", 0.2851, 0.1707, 0.5103], ["Al", 0.4034, 0.4742, 0.5414], ["Hf", 0.5352, 0.0178, 0.8074], ["Al", 0.4182, 0.2786, 0.8249], ["O", 0.0244, 0.6861, 0.6955], ["O", 0.1241, 0.1206, 0.9873], ["Hf", 0.8835, 0.6956, 0.8485], ["O", 0.5641, 0.2648, 0.852], ["N", 0.0643, 0.5851, 0.597], ["Hf", 0.6423, 0.4512, 0.6125], ["O", 0.7074, 0.9441, 0.7044], ["Al", 0.8751, 0.4412, 0.9154], ["Hf", 0.8858, 0.9691, 0.8134], ["O", 0.0041, 0.7884, 0.9542], ["Hf", 0.7434, 0.1281, 0.6003], ["Al", 0.2983, 0.1327, 0.6911], ["N", 0.1926, 0.8308, 0.7648], ["O", 0.1589, 0.1928, 0.8855], ["N", 0.9098, 0.7961, 0.7824], ["Al", 0.5323, 0.9801, 0.5753], ["N", 0.6222, 0.4233, 0.6865], ["N", 0.3294, 0.8408, 0.4897], ["Hf", 0.285, 0.433, 0.7295], ["O", 0.2522, 0.9276, 0.8508], ["N", 0.7979, 0.4005, 0.4824], ["O", 0.4231, 0.3529, 0.7708], ["O", 0.2916, 0.7023, 0.8966], ["Al", 0.7122, 0.9759, 0.8913], ["N", 0.9077, 0.0341, 0.6292], ["Hf", 0.242, 0.0085, 0.7845], ["N", 0.3498, 0.3034, 0.686], ["O", 0.657, 0.432, 0.7937], ["O", 0.0736, 0.7407, 0.8608], ["N", 0.4782, 0.016, 0.5154], ["Hf", 0.0233, 0.2139, 0.7635], ["Al", 0.7089, 0.532, 0.5101], ["Al", 0.0245, 0.1592, 0.6435], ["O", 0.9263, 0.5296, 0.8109], ["O", 0.8599, 0.1041, 0.7637], ["Hf", 0.2216, 0.3345, 0.628], ["O", 0.1377, 0.6152, 0.778], ["Al", 0.1865, 0.0318, 0.8945], ["O", 0.9439, 0.2696, 0.8246], ["Hf", 0.401, 0.8657, 0.9098], ["O", 0.3984, 0.5779, 0.7191], ["Al", 0.2398, 0.9784, 0.6285], ["O", 0.5531, 0.148, 0.5848], ["O", 0.8187, 0.0727, 0.5449], ["O", 0.7064, 0.1844, 0.686], ["Hf", 0.5298, 0.27, 0.7154], ["O", 0.7402, 0.693, 0.4991], ["O", 0.198, 0.1492, 0.742], ["O", 0.5318, 0.3116, 0.9482], ["O", 0.5422, 0.3908, 0.5614], ["Hf", 0.2289, 0.7338, 0.8249], ["O", 0.977, 0.2287, 0.6953], ["O", 0.5616, 0.8107, 0.5542], ["O", 0.7842, 0.9646, 0.9506], ["O", 0.5494, 0.544, 0.4958], ["O", 0.6382, 0.6141, 0.9881], ["Al", 0.1844, 0.3587, 0.8937], ["O", 0.7584, 0.3684, 0.8826], ["N", 0.3828, 0.3847, 0.4851], ["O", 0.5717, 0.7021, 0.7593], ["Al", 0.5605, 0.9588, 0.6736], ["O", 0.9209, 0.2073, 0.9543], ["Hf", 0.961, 0.1888, 0.8887], ["O", 0.0593, 0.0521, 0.8041], ["Hf", 0.3258, 0.805, 0.7108], ["N", 0.2488, 0.4794, 0.9363], ["Al", 0.3562, 0.529, 0.8832], ["O", 0.3638, 0.6184, 0.5602], ["Al", 0.5958, 0.3651, 0.8983], ["Hf", 0.9339, 0.4564, 0.5913], ["Al", 0.9226, 0.8991, 0.9239], ["Al", 0.7954, 0.5117, 0.7775], ["O", 0.0332, 0.3006, 0.6086], ["Al", 0.0782, 0.4872, 0.8068], ["Hf", 0.7467, 0.7391, 0.5782], ["O", 0.5532, 0.957, 0.8748], ["O", 0.069, 0.0016, 0.5006], ["Hf", 0.816, 0.3414, 0.6879], ["N", 0.6101, 0.1946, 0.4825], ["N", 0.279, 0.9628, 0.6877], ["O", 0.0177, 0.3682, 0.9051], ["O", 0.0247, 0.0082, 0.9011], ["N", 0.7536, 0.5505, 0.5706], ["N", 0.494, 0.7954, 0.9553], ["N", 0.6159, 0.1632, 0.7714], ["Al", 0.1324, 0.6245, 0.651], ["O", 0.4194, 0.922, 0.771], ["O", 0.4776, 0.0956, 0.6905], ["Hf", 0.7426, 0.2582, 0.8178], ["O", 0.9727, 0.5242, 0.5182], ["O", 0.5235, 0.508, 0.8816], ["O", 0.3748, 0.6161, 0.826], ["O", 0.8084, 0.4459, 0.9673], ["N", 0.8719, 0.4907, 0.6549], ["N", 0.196, 0.1455, 0.6388], ["O", 0.6971, 0.9216, 0.7915], ["Hf", 0.2637, 0.9904, 0.5256], ["Hf", 0.4674, 0.2269, 0.5323], ["N", 0.7872, 0.7484, 0.6456], ["N", 0.2821, 0.9815, 0.9417], ["Hf", 0.9638, 0.9645, 0.5606], ["O", 0.7751, 0.6227, 0.731], ["O", 0.6339, 0.1201, 0.9844], ["O", 0.4982, 0.8063, 0.6771], ["O", 0.8787, 0.88, 0.4688], ["O", 0.7711, 0.3093, 0.6113], ["O", 0.3219, 0.3611, 0.5753], ["O", 0.1468, 0.9501, 0.5803], ["O", 0.3752, 0.1245, 0.8163], ["O", 0.1258, 0.6247, 0.9867], ["O", 0.5413, 0.608, 0.6289], ["Hf", 0.5582, 0.5744, 0.8153], ["Al", 0.0343, 0.6661, 0.5432], ["Hf", 0.1126, 0.6275, 0.9146], ["N", 0.831, 0.861, 0.8743], ["Al", 0.8705, 0.6416, 0.6799], ["O", 0.1339, 0.3723, 0.7708], ["O", 0.1795, 0.4765, 0.6738], ["N", 0.652, 0.9604, 0.6194], ["Al", 0.7283, 0.7636, 0.7729], ["N", 0.9176, 0.7908, 0.5583], ["N", 0.7191, 0.6535, 0.8224], ["O", 0.3299, 0.3669, 0.8625]]}, "definitions": "The barrier for holes is the channel's valence edge less the insulator's, and that for electrons is the insulator's conduction edge less the channel's. By our own rule, the glass's valence edge passes over one filled level for every 20 anions, which in oxides usually puts it 0.2 to 0.7 eV under the highest, and with nitrogen can put it further. Its conduction edge passes over up to as many empty levels that are spread over fewer than ten atoms.", "run_times": ["r²SCAN and HSE06 on the channel's crystal in our DFT code (8 atoms): 26 s on 16 vCPUs (Intel Xeon).", "melt, quench and vibrations of the glass with PET-MAD, 6 runs (111 atoms): 2,237 to 5,123 s each on 4 vCPUs (AMD EPYC).", "r²SCAN relaxation of the glass in our DFT code, 6 runs (111 atoms): 168 to 415 s each on 16 vCPUs (AMD EPYC, Intel Xeon).", "levels of the glass in our DFT code, once with HSE06 and twice with dielectric-dependent PBE0, 6 runs (111 atoms): 306 to 1,129 s each on 16 vCPUs (AMD EPYC, Intel Xeon).", "melt and quench of the insulator on the channel with PET-MAD, 10 runs (228 atoms): 511 to 2,838 s each on 16 vCPUs (AMD EPYC, Intel Xeon).", "r²SCAN relaxation of the stack in our DFT code, 10 runs (228 atoms): 135 to 395 s each on 16 vCPUs (AMD EPYC, Intel Xeon)."]}